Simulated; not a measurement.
{"formula": "Sc4P3Te", "space_group": "P6_3/mmc", "property": "relaxed structure and formation energy", "method": {"name": "r²SCAN", "program": "dft", "known_error": "On compounds other than oxides and halides in our tests, it missed measured formation enthalpies by 0.06 eV per atom and volumes by 1.6% on average. Its competing phases and elements may have used any of our builds. Put on one zero, their energies agreed within 0.13 meV per atom in nine of ten, but about one magnetic run in fifty ended in another state."}, "notes": ["A learned potential took the relaxation's first steps, and DFT finished it. No distortion of lower symmetry was looked for, except any that an order of spins or orbitals brings, so the crystal may be unstable against one.", "The values with spin–orbit coupling rest on a further run, with no atom moved. All the others leave it out.", "The hull is built from a list of measured and predicted phases of these elements, in the same method. Most of those were relaxed by a learned potential and then loosely by DFT, which in a few left the potential's cell as it was.", "In our tests the cohesive energies of 22 transition metals missed by 0.4 eV per atom on average, and a compound carries its elements' errors in proportion.", "The states at the Fermi level are averaged over about 0.1 eV.", "A label such as Sc1 counts that element's sites, in the structure's order.", "The formation energy is relative to hcp Sc (ferromagnetic in r²SCAN, unlike the real metal; the moments lower that metal by about 40 meV per Sc atom), black P (measured enthalpies usually start from red P or else from white P, which lies higher) and trigonal Te.", "Our list of phases has no other structure of this formula, so none was compared."], "values": {"formation_energy_eV_per_atom": -1.665, "energy_above_hull_meV_per_atom": 1, "cohesive_energy_eV_per_atom": 5.23, "band_gap_eV": 0.0, "states_at_fermi_level_per_eV_per_atom": 0.2, "unenhanced_sommerfeld_coefficient_mJ_per_K2_per_mol_of_atoms": 0.46, "density_g_per_cm3": 4.1, "volume_Å3_per_atom": 20.26, "magnetic_order": "none", "formation_energy_with_spin_orbit_eV_per_atom": -1.663, "band_gap_with_spin_orbit_eV": 0.0, "states_at_fermi_level_with_spin_orbit_per_eV_per_atom": 0.2, "dimensions_of_bonding": 3, "is_polar": false, "nearest_neighbours_Å": {"Sc–P": 2.59, "Sc–Te": 2.97}, "neighbours": {"Sc1": "3 P at 2.59 Å, 3 Te at 2.97 Å and 3 Sc at 3.65 Å [ScP₃Te₃ octahedron, angles 81 to 96°]", "Sc2": "6 P (3 at 2.65 and 3 at 2.71 Å) and 6 Sc (3 at 3.65 and 3 at 3.66 Å) [ScP₆ octahedron]", "P1": "6 Sc at 2.65 Å", "P2": "6 Sc (3 at 2.59 and 3 at 2.71 Å)", "Te": "6 Sc at 2.97 Å"}, "lowest_mixture_of_other_formulas": [{"formula": "Sc3P2Te", "space_group": "P6_3/mmc", "share_of_atoms": 0.75, "formation_energy_eV_per_atom": -1.657, "structure_is_from": "Alexandria"}, {"formula": "ScP", "space_group": "Fm-3m", "share_of_atoms": 0.25, "formation_energy_eV_per_atom": -1.693, "structure_is_from": "the Materials Project"}], "energy_above_that_mixture_meV_per_atom": 1}, "structure": {"cell": {"a": 3.845, "c": 25.318}, "sites": [["Sc", "4e", 0, 0, 0.1721], ["Sc", "4f", "1/3", "2/3", 0.0574], ["P", "2a", 0, 0, 0], ["P", "4f", "1/3", "2/3", 0.6191], ["Te", "2c", "1/3", "2/3", 0.25]], "relaxed_in": "r²SCAN", "before_relaxation": {"source": "a calculated one from the Alexandria database", "space_group": "P6_3/mmc", "cell": {"a": 3.843, "c": 25.31}, "sites": [["Sc", "4e", 0, 0, 0.1716], ["Sc", "4f", "1/3", "2/3", 0.0573], ["P", "2a", 0, 0, 0], ["P", "4f", "1/3", "2/3", 0.6186], ["Te", "2c", "1/3", "2/3", 0.25]]}}, "notes_on_the_results": {"notes": ["Through its 3 P and 3 Te, Sc1 shares a face with 1 Sc, edges with 9 Sc, and corners with 9 Sc (Sc–P/Te–Sc 136 to 176°). Through its 6 P, Sc2 shares edges with 12 Sc, and corners with 6 Sc (Sc–P–Sc 176 to 180°).", "The relaxed crystal is itself among the listed phases, one from Alexandria.", "No lower state came from starting with parallel spins.", "Its electrons could fill whole bands, but these overlap the next by at least 1.50 eV."]}, "run_times": {"relaxation_and_ground_state": ["The learned potential PET-MAD, first guess at the structure, which DFT may not use (16 atoms): 13 s on 4 vCPUs (AMD EPYC).", "r²SCAN single point, 5 runs (16 atoms): from 13 s (36 k-points, spin-polarised) to 25 s (338 k-points) on 4 vCPUs (AMD EPYC), summing to 97 s.", "r²SCAN relaxation (16 atoms, 200 k-points, 5 steps): 12 s on 16 vCPUs (AMD EPYC).", "r²SCAN single point with band energies (16 atoms, 200 k-points, bands at 90 k-points): 15 s on 16 vCPUs (AMD EPYC).", "r²SCAN single point with density of states (16 atoms, 128 k-points, 1,024-point k-mesh for the density of states): 13 s on 16 vCPUs (AMD EPYC).", "r²SCAN+SOC single point with density of states (16 atoms, 128 k-points, 1,024-point k-mesh for the density of states): 35 s on 16 vCPUs (AMD EPYC).", "Together these used 27 vCPU-minutes."]}}